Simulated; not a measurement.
{"formula": "Li2TlCrF6", "space_group": "C2/c", "property": "relaxed structure and formation energy", "method": {"name": "r²SCAN+U (U = 1 eV on Cr)", "program": "our DFT code", "known_error": "On oxides and halides with a U in our tests, it missed measured formation enthalpies by 0.03 eV per atom and volumes by 1% on average. Its competing phases and elements may have used any of our builds. Put on one zero, their energies agreed within 0.13 meV per atom in nine of ten, but about one magnetic run in fifty ended in another state."}, "notes": ["The values with spin–orbit coupling rest on a further run, with no atom moved and the spins started along c. All the others leave it out. In our tests on six compounds, our DFT code and VASP differed by 0.01 eV per atom on average in the coupling's effect on the formation energy.", "The hull is built from a list of measured and predicted phases of these elements, in the same method. Most of those were relaxed by a learned potential and then loosely by DFT, which in a few left the potential's cell as it was.", "The energies of the metals with a U, and of O₂, F₂ and Cl₂, each have a shift that is fitted to measured formation enthalpies.", "In our tests on fluorides of Cr and Co, the method favoured the metal's higher valence by about 0.2 eV per metal atom, which bears on the energy above the hull.", "A label such as F1 counts that element's sites, in the structure's order.", "The formation energy is relative to bcc Li, hcp Tl, Cr's fitted energy and F₂'s fitted energy.", "Our list of phases has no other structure of this formula, so none was compared.", "In our tests on five chlorides and bromides, the gap in r²SCAN with a U was up to 1.5 eV too narrow. We have tested no fluoride, whose gap may be several eV too narrow.", "With spin–orbit coupling a gap in r²SCAN+U is usually too narrow, so it needn't be nearer the real one than the gap without.", "r²SCAN+U can choose the wrong magnetic order, or give one to a crystal that really has none."], "caution": "Some of these results are doubtful; see the notes after them.", "values": {"formation_energy_eV_per_atom": -2.887, "energy_above_hull_meV_per_atom": 28, "band_gap_eV": 3.82, "gap_is_direct": false, "least_direct_gap_eV": 3.97, "density_g_per_cm3": 4.9, "volume_Å3_per_atom": 13.01, "magnetic_order": "ferromagnetic", "kind_of_order_is_decided_in_this_method": false, "net_moment_μB_per_formula_unit": 3.0, "formation_energy_with_spin_orbit_eV_per_atom": -2.867, "band_gap_with_spin_orbit_eV": 3.7, "dimensions_of_bonding": 3, "is_polar": false, "nearest_neighbours_Å": {"Li–F": 1.82, "Cr–F": 1.9, "Tl–F": 2.63}, "neighbours": {"Li": "5 F at 1.82 to 2.16 Å", "Tl": "8 F at 2.63 to 3.15 Å [4 more F at 3.74 to 3.77 Å]", "Cr": "6 F (2 at 1.90, 2 at 1.91 and 2 at 1.93 Å) [CrF₆ octahedron, angles 85 to 95°]", "F1": "1 Cr at 1.91 Å, 2 Li at 2.00 and 2.04 Å and 1 Tl at 2.63 Å", "F2": "1 Li at 1.82 Å, 1 Cr at 1.90 Å and 2 Tl at 2.99 and 3.15 Å", "F3": "2 Li at 1.91 and 2.16 Å, 1 Cr at 1.93 Å and 1 Tl at 2.90 Å"}, "shortest_distances_of_other_pairs_Å": {"Li–Li": 2.67, "Li–Cr": 2.99, "Li–Tl": 3.45, "Tl–Tl": 3.61, "Tl–Cr": 3.74}, "lowest_mixture_of_other_formulas": [{"formula": "Li3CrF6", "space_group": "C2/c", "share_of_atoms": 0.5, "formation_energy_eV_per_atom": -3.155, "structure_is_from": "the Materials Project"}, {"formula": "LiTl2CrF6", "space_group": "Fm-3m", "share_of_atoms": 0.5, "formation_energy_eV_per_atom": -2.675, "structure_is_from": "OQMD"}], "energy_above_that_mixture_meV_per_atom": 28}, "structure": {"cell": {"a": 8.265, "b": 10.485, "c": 6.005, "beta": 90.48}, "sites": [["Li", "8f", 0.152, 0.1006, 0.1754], ["Tl", "4e", 0, 0.404, 0.25], ["Cr", "4e", 0, 0.8093, 0.25], ["F", "8f", 0.0557, 0.1829, 0.443], ["F", "8f", 0.15, 0.3227, 0.8212], ["F", "8f", 0.1564, 0.0603, 0.8231]], "relaxed_in": "r²SCAN+U (U = 1 eV on Cr)", "before_relaxation": {"source": "a calculated one from the Alexandria database", "space_group": "C2/c", "cell": {"a": 8.499, "b": 10.628, "c": 6.165, "beta": 90.05}, "sites": [["Li", "8f", 0.1516, 0.1016, 0.1768], ["Tl", "4e", 0, 0.4058, 0.25], ["Cr", "4e", 0, 0.8076, 0.25], ["F", "8f", 0.0504, 0.1836, 0.4426], ["F", "8f", 0.1486, 0.326, 0.8165], ["F", "8f", 0.1567, 0.0621, 0.8169]]}}, "notes_on_the_results": {"notes": ["DFT reaches this structure both by itself and after a learned potential has taken the relaxation's first steps. No distortion of lower symmetry was looked for, except any that an order of spins or orbitals brings, so the crystal may be unstable against one.", "The lowest orders that were compared lie within 1 meV per magnetic atom of each other, so in this method the crystal would order only below about 10 K, if at all, unless other pairs of spins couple more strongly.", "Through its 5 F, Li shares edges with 1 Li, 3 Tl and 1 Cr, and corners with 2 Li (Li–F–Li 129°) and 3 Cr. Through its 8 F, Tl shares edges with 6 Li, 2 Tl and 3 Cr, and corners with 2 Cr. Through its 6 F, Cr shares edges with 2 Li and 3 Tl, and corners with 6 Li and 2 Tl.", "The magnetic order is undecided, since the lowest states are too close to rank with confidence.", "The gap depends on the order: in r²SCAN+U and on the same k-points, another state, with opposed spins and no net moment, has a gap that is 0.22 eV wider.", "Occupations of the d shells' natural orbitals, out of 1 for each spin, with U = 1 eV on Cr: Cr, majority 0.98 × 3, 0.24 × 2 and minority 0.20 × 2, 0.09 × 2, 0.08.", "The band gap is indirect, from a point near k = (0.81, 0, −0.42) to Γ. Both edges of the gap belong to the majority spin. The least direct gap within one spin lies at Γ. Here k is in the reciprocal axes of the conventional cell."]}, "run_times": {"relaxation_and_ground_state": ["The learned potential PET-OMat, first guess at the structure, which DFT may not use (20 atoms): 11 s on 4 vCPUs (AMD EPYC).", "Our DFT code, r²SCAN+U single point, 8 runs (20 atoms): from 16 s (36 k-points, light settings) to 31 s (36 k-points, spin-polarised, light settings) on 4 vCPUs (Intel Xeon), summing to 3.4 min.", "Our DFT code, r²SCAN+U single point, 8 runs (40 atoms, spin-polarised, light settings): from 6 s to 22 s (both of those: 24 k-points) on 16 vCPUs, summing to 1.8 min.", "Our DFT code, r²SCAN+U relaxation, 5 runs (20 atoms, spin-polarised): from 13 s (36 k-points, 3 steps) to 35 s (144 k-points, 2 steps) on 16 vCPUs, summing to 1.8 min.", "Our DFT code, r²SCAN+U single point with band energies, 4 runs (20 atoms, spin-polarised): from 9 s (24 k-points, bands at 20 k-points) to 35 s (144 k-points, bands at 94 k-points) on 16 vCPUs (Intel Xeon), summing to 98 s.", "Our DFT code, r²SCAN+U+SOC single point with band energies, 2 runs (20 atoms, 24 k-points): 11 s (bands at 20 k-points) and 46 s (with a search for the band edges over many further k-points) on 16 vCPUs.", "Together these used 1.9 vCPU-hours."]}}